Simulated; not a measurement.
{"formula": "PrCo2P2", "space_group": "I4/mmm", "property": "magnetic moments under pressure", "method": {"name": "r²SCAN, from cells of slightly less and more volume with the shape and atoms relaxed, at 0 K", "program": "our DFT code", "known_error": "In our tests of r²SCAN on three strongly magnetic metals, the net moment's fall with pressure was within 12% of the measured one in two of them, but three times too small in YFe₂, and in 29 crystals whose d ln m/d ln V was 1 or more, another meta-GGA found no magnetic order in half, and typically differed by a factor of two in the rest; none of those tests used our PAW files with 4f in the core."}, "notes": ["The remaining notes are on the crystal's structure and ground state.", "Pr is calculated as trivalent, with its 4f electrons held in the core, so their moment and levels are left out. Its PAW file is pslibrary's, regenerated with an added f projector that was set by agreement with VASP.", "r²SCAN puts the magnetic metals Cr, Fe and Co too low in energy beside many of their compounds, so one that has been made can seem unstable, most of all where that element is among its competing phases.", "r²SCAN can give a metal moments that are too large, or that the real one lacks, and can choose the wrong order."], "caution": "The crystal's structure or ground state is in some doubt; see the notes after the results.", "values": {"log_moment_slope_with_log_volume": -0.6, "hydrostatic_bulk_modulus_GPa": 96.7}, "structure": {"cell": {"a": 3.849, "c": 10.407}, "sites": [["Pr", "2a", 0, 0, 0], ["Co", "4d", 0, 0.5, 0.25], ["P", "4e", 0, 0, 0.3545]], "relaxed_in": "r²SCAN", "starting_structure": "a calculated one from the Materials Project"}, "ground_state": {"method": "r²SCAN", "program": "our DFT code", "energy_above_hull_meV_per_atom": 1, "magnetic_order_without_4f_moments": "ferromagnetic"}, "notes_on_the_results": {"notes": ["With 2% less and more volume (steps of 0.02 in ln V), and the shape and atoms relaxed, in the same magnetic order, the pressure changes by +1.83 and −2.03 GPa, which is a bulk modulus of 96.7 GPa. Each 1% of volume changes a by 0.03% and c by 0.93%.", "The integral of the spin density's size, which is 0.40 μB per atom, changes by +0.96% when squeezed and by −1.46% when stretched, so d ln m/d ln V is −0.60. The net moment changes by +0.013 and −0.026 μB per formula unit.", "The remaining notes are on the crystal's structure and ground state.", "Learned potentials relaxed some other structures of this formula and put them higher, and DFT didn't calculate them, so one may still be lower."]}, "run_times": {"this_property": ["Our DFT code, r²SCAN relaxation in a fixed cell, 7 runs (5 atoms, 1,125 k-points, spin-polarised): from 7 s to 14 s (both of those: 3 steps) on 16 vCPUs, summing to 81 s."]}}